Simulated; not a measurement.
{"formula": "Ca3Y2Mg4", "space_group": "P-3m1", "property": "electric field gradients and quadrupole couplings", "method": {"name": "r²SCAN", "program": "dft", "known_error": "In our tests on 74 crystals, 83 quadrupole couplings of various elements lay typically 10% from the measured ones, and within 25% four times in five, though small ones can be far off."}, "notes": ["The gradients are for atoms at rest. Vzz is the tensor's principal value of largest size. A coupling is the size of eQVzz/h, for the isotope's tabulated quadrupole moment Q (Stone, IAEA, INDC(NDS)-0833, 2021). A site's number counts its element's sites in the structure's order."], "caution": "Some of these results are doubtful; see the notes after them.", "structure": {"cell": {"a": 5.548, "c": 10.366}, "sites": [["Ca", "1a", 0, 0, 0], ["Ca", "2d", "1/3", "2/3", 0.4235], ["Y", "2d", "1/3", "2/3", 0.7936], ["Mg", "2c", 0, 0, 0.3354], ["Mg", "2d", "1/3", "2/3", 0.1073]], "relaxed_in": "r²SCAN", "starting_structure": "a calculated one from the Alexandria database"}, "values": {"sites": {"Ca1": {"Vzz_1e21_V_per_m2": 0.93, "asymmetry": 0.0, "isotope": "43Ca", "quadrupole_coupling_size_MHz": 0.915, "highest_NQR_line_MHz": 0.196}, "Ca2": {"Vzz_1e21_V_per_m2": -1.21, "asymmetry": 0.0, "isotope": "43Ca", "quadrupole_coupling_size_MHz": 1.19, "highest_NQR_line_MHz": 0.255}, "Y": {"Vzz_1e21_V_per_m2": -0.45, "asymmetry": 0.0}, "Mg1": {"Vzz_1e21_V_per_m2": 0.38, "asymmetry": 0.0, "Vzz_axis": "along c (along its bonds to Ca and Mg)", "isotope": "25Mg", "quadrupole_coupling_size_MHz": 1.83, "highest_NQR_line_MHz": 0.548}, "Mg2": {"Vzz_1e21_V_per_m2": 0.28, "asymmetry": 0.0, "Vzz_axis": "along c (along its bonds to Ca and Y)", "isotope": "25Mg", "quadrupole_coupling_size_MHz": 1.33, "highest_NQR_line_MHz": 0.399}}}, "ground_state": {"method": "r²SCAN", "program": "dft", "energy_above_hull_meV_per_atom": 69, "magnetic_order": "none"}, "notes_on_the_results": {"notes": ["At Ca1, Ca2 and Y, a coarser mesh of k-points may change the gradient by up to a quarter, or by 0.04 × 10²¹ V/m² where it is small."]}, "run_times": {"this_property": ["r²SCAN single point with electric field gradients, 2 runs (9 atoms): 9 s (882 k-points) and 10 s (1,800 k-points) on 16 vCPUs."]}}